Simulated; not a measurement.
{"formula": "V2FePt3", "space_group": "Cmmm", "property": "relaxed structure and formation energy", "method": {"name": "r²SCAN", "program": "dft", "known_error": "On magnetic metals in our tests, it missed measured formation enthalpies by 0.08 eV per atom and volumes by 2% on average. Its competing phases and elements may have used any of our builds. Put on one zero, their energies agreed within 0.13 meV per atom in nine of ten, but about one magnetic run in fifty ended in another state."}, "notes": ["A learned potential took the relaxation's first steps, and DFT finished it. No distortion of lower symmetry was looked for, except any that an order of spins or orbitals brings, so the crystal may be unstable against one.", "The values with spin–orbit coupling rest on a further run, with no atom moved and the spins started along c. All the others leave it out.", "The hull is built from a list of measured and predicted phases of these elements, in the same method. Most of those were relaxed by a learned potential and then loosely by DFT, which in a few left the potential's cell as it was.", "In our tests the cohesive energies of 22 transition metals missed by 0.4 eV per atom on average, and a compound carries its elements' errors in proportion.", "The states at the Fermi level are averaged over about 0.1 eV.", "A label such as Pt1 counts that element's sites, in the structure's order.", "The formation energy is relative to bcc V, ferromagnetic bcc Fe and fcc Pt.", "Our list of phases has no other structure of this formula, so none was compared.", "r²SCAN puts the magnetic metals Cr, Fe and Co too low in energy beside many of their compounds, so one that has been made can seem unstable, most of all where that element is among its competing phases. In our tests, the formation energies of CoSb, Co₂P, Zr₂Co, HfCo₂, FeGe, FeSi and Cr₃Si lay about 0.1 to 0.2 eV per atom above measured ones, but those of Pt's alloys with Cr or Fe (CrPt₃, FePt, FePt₃ and Fe₃Pt) lay about as far below.", "r²SCAN can give a metal moments that are too large, or that the real one lacks, and can choose the wrong order.", "r²SCAN's large moments on V made several metals' volumes over 5% too large in our tests."], "structure": {"cell": {"a": 3.859, "b": 11.538, "c": 3.834}, "sites": [["V", "4i", 0, 0.3348, 0], ["Fe", "2a", 0, 0, 0], ["Pt", "2c", 0.5, 0, 0.5], ["Pt", "4j", 0, 0.1657, 0.5]], "relaxed_in": "r²SCAN", "before_relaxation": {"source": "a calculated one from the Alexandria database", "space_group": "Cmmm", "cell": {"a": 3.855, "b": 11.584, "c": 3.844}, "sites": [["V", "4i", 0, 0.3393, 0], ["Fe", "2a", 0, 0, 0], ["Pt", "2c", 0.5, 0, 0.5], ["Pt", "4j", 0, 0.1662, 0.5]]}}, "values": {"formation_energy_eV_per_atom": -0.564, "energy_above_hull_meV_per_atom": 29, "cohesive_energy_eV_per_atom": 5.74, "band_gap_eV": 0.0, "states_at_fermi_level_per_eV_per_atom": 0.59, "unenhanced_sommerfeld_coefficient_mJ_per_K2_per_mol_of_atoms": 1.38, "density_g_per_cm3": 14.45, "volume_Å3_per_atom": 14.23, "magnetic_order": "antiferromagnetic", "kind_of_order_is_decided_in_this_method": true, "net_moment_μB_per_formula_unit": 0.0, "formation_energy_with_spin_orbit_eV_per_atom": -0.554, "band_gap_with_spin_orbit_eV": 0.0, "states_at_fermi_level_with_spin_orbit_per_eV_per_atom": 0.62, "dimensions_of_bonding": 3, "is_polar": false, "nearest_neighbours_Å": {"V–Pt": 2.7, "Fe–Pt": 2.71}, "neighbours": {"V": "8 Pt (2 at 2.70, 4 at 2.72 and 2 at 2.74 Å), 2 Fe at 2.71 Å and 2 V at 2.75 Å [cuboctahedron]", "Fe": "8 Pt (4 at 2.71 and 4 at 2.72 Å) and 4 V at 2.71 Å [cuboctahedron]", "Pt1": "4 V at 2.70 Å, 4 Pt at 2.72 Å and 4 Fe at 2.72 Å [cuboctahedron]", "Pt2": "2 Fe at 2.71 Å, 4 Pt (2 at 2.72 and 2 at 2.74 Å) and 6 V (4 at 2.72 and 2 at 2.74 Å) [cuboctahedron]"}, "shortest_distances_of_other_pairs_Å": {"Fe–Fe": 3.83}, "lowest_mixture_of_other_formulas": [{"formula": "VFePt2", "space_group": "Pmmn", "share_of_atoms": 0.667, "formation_energy_eV_per_atom": -0.55, "structure_is_by_analogy": true}, {"formula": "VPt", "space_group": "Pmma", "share_of_atoms": 0.333, "formation_energy_eV_per_atom": -0.678, "structure_is_from": "the Materials Project"}], "energy_above_that_mixture_meV_per_atom": 29}, "run_times": {"relaxation_and_ground_state": ["The learned potential PET-OMat, first guess at the structure, which DFT may not use (6 atoms): 10 s on 4 vCPUs (AMD EPYC).", "r²SCAN single point, 2 runs (6 atoms, 120 k-points, spin-polarised): 74 s to 1.8 min each on 4 vCPUs (AMD EPYC).", "r²SCAN relaxation, 6 runs (spin-polarised): from 13 s (6 atoms, 480 k-points, 5 steps) to 41 s (12 atoms, 245 k-points, 10 steps) on 16 vCPUs, summing to 2.2 min.", "r²SCAN single point, 8 runs (6 atoms): from 9 s (540 k-points, light settings) to 29 s (972 k-points, spin-polarised) on 4 vCPUs (AMD EPYC), summing to 2.4 min.", "r²SCAN single point, 7 runs (spin-polarised): from 9 s (12 atoms, 300 k-points, light settings) to 25 s (24 atoms, 160 k-points, light settings) on 16 vCPUs (AMD EPYC), summing to 1.8 min.", "r²SCAN single point with band energies (12 atoms, 486 k-points, bands at 219 k-points, spin-polarised): 31 s on 16 vCPUs (AMD EPYC).", "r²SCAN single point with density of states (12 atoms, 120 k-points, 960-point k-mesh for the density of states, spin-polarised): 22 s on 16 vCPUs (AMD EPYC).", "r²SCAN+SOC single point with density of states (12 atoms, 120 k-points, 960-point k-mesh for the density of states): 64 s on 16 vCPUs (AMD EPYC).", "Together these used 2.0 vCPU-hours."]}}